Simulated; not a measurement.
{"formula": "Sc2Zr2CBi2", "space_group": "I4/mmm", "property": "optical response and colour of a metal", "method": {"name": "r²SCAN", "program": "dft", "known_error": "In our tests on 21 metals, its reflectance near 633 nm missed the measured one by 4 percentage points in the median, but by 19 to 28 in copper, TiN and AuAl₂, and in an earlier test by 38 in VN."}, "notes": ["The spectrum is that of independent particles, without local fields or spin–orbit coupling. The free electrons' damping isn't calculated, but taken as 0.1 eV. The transitions between bands are smeared by 0.1 eV, and their lifetimes, which would smooth peaks and dips, are left out.", "A reflectance is a flat surface's at normal incidence, and the colour is that of its mirror reflection in daylight. They and ε are means over polarisations. The film is free-standing and has that mean ε, and the sunlight is AM1.5G. The sphere is far smaller than the wavelength, and a value for a range is a mean over photon energy. The dip is the lowest clear local minimum from 390 to 750 nm, and its place is only rough.", "The lowest plasmon is taken as the first energy at which ε₁ rises through zero with an ε₂ under 2, or under 5 if that zero is sharp. The strongest peak of energy loss can lie far higher. Over 8 eV ε₁ often grazes zero, so the plasmon can be many eV wide, and another zero could have counted. Its energy hasn't been tested against measurement."], "values": {"unscreened_plasma_energy_of_free_electrons_eV": 3.04, "least_unscreened_plasma_energy_over_polarisations_eV": 2.36, "polarisation_of_plasmon_and_onset": "across c", "lowest_plasmon_eV": 16.55, "interband_onset_eV": null, "reflectance_percent": {"450 nm": 37, "550 nm": 44, "633 nm": 39, "650 nm": 38}, "permittivity_at_633_nm": {"ε1": 6.2, "ε2": 11}, "dip_in_reflectance": {"wavelength_nm": 700, "reflectance_percent": 36}, "interband_ε2": {"0.5 eV": 41, "0.75 eV": 31, "1 eV": 32, "1.25 eV": 24, "1.5 eV": 10, "2 eV": 12, "3 eV": 11, "5 eV": 10}, "colour_CIELAB": {"L*": 71, "a*": -5, "b*": 6, "C*": 8}, "sunlight_absorbed_by_an_opaque_piece_percent": 51, "daylight_through_a_10_nm_film_percent": 34, "width_of_hyperbolic_range_eV": 0.0, "absorption_of_a_small_sphere_in_water_um2_per_um3": {"400 to 700 nm": 15, "700 to 1350 nm": 8.3}, "mean_interband_ε2_from_800_to_2500_nm": 27}, "structure": {"cell": {"a": 4.512, "c": 15.277}, "sites": [["Sc", "4e", 0, 0, 0.1501], ["Zr", "4c", 0, 0.5, 0], ["C", "2a", 0, 0, 0], ["Bi", "4e", 0, 0, 0.3512]], "relaxed_in": "r²SCAN", "starting_structure": "a calculated one from the Alexandria database"}, "ground_state": {"method": "r²SCAN", "program": "dft", "energy_above_hull_meV_per_atom": 114, "magnetic_order": "none"}, "notes_on_the_results": {"notes": ["The free electrons' plasma energy is 3.04 eV (3.3 across c and 2.4 along c). The plasmon is given for light polarised across c, where the crystal conducts best. That polarisation's ε₁ first rises through zero at 0.81 eV, but with an ε₂ of 38 that is too damped to count as a plasmon. The lowest zero that is sharp, or has little loss, is the plasmon at 16.55 eV.", "Up to 8 eV, the mean ε₂ of the transitions between bands has local peaks of 14 at 2.2 eV, 14 at 4.0 eV and 12 at 5.6 eV. For light polarised across c, the ε₂ of the transitions between bands is already over 1 at 0.3 eV, the lowest energy that is looked at, so no onset is given. A clear window, in which it stays under 1 just above the plasmon, is looked for only where the plasmon lies under 5 eV.", "Between 0.5 and 5 eV, a small sphere of it in water absorbs with its most prominent peak at 1.64 eV, where its cross-section for each volume is 18 μm² per μm³ and ε is −2.8 + 7.3i for the polarisation that absorbs most. By 5 eV that cross-section has risen further, to 50. The sphere's plasmon needs ε₁ near −3.5 and a small ε₂.", "From 0.95 eV to 1.70 eV, ε₁ is negative for one polarisation and positive for another, and that is the widest of several such stretches. But to count as hyperbolic it has to be larger in size than ε₂ in both, and no such range is 0.05 eV wide. Within that stretch it comes nearest at 1.58 eV, where ε is −6.0 + 8.0i across c and 7.3 + 10i along c."]}, "run_times": {"this_property": ["r²SCAN single point with independent-particle optics (7 atoms, 400 k-points, 200-point k-mesh for the optics, 109 bands, k·p interpolation between the k-points): 69 s on 4 vCPUs (Intel Xeon)."]}}